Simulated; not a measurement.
{"material": "amorphous SiO₂/largely crystalline HfO₂ with an oxide layer of 75% Ti and 25% V", "family": "dipole layers between amorphous silica and largely crystalline hafnia", "design": {"dopant": "V", "codopant": "Ti", "share": 75}, "added_cations_1e14_per_cm2": {"Ti": 5.44, "V": 1.81}, "method": "Learned potentials made this structure. NEP89 quenched the two films, and PET-MAD relaxed them, and then, with every mass set to 25 u, melted the middle of the stack at 5000 K, held it at 3200 K for 4.5 ps, cooled it to 1400 K in 9 ps and then to 100 K, and relaxed it. r²SCAN at 500 eV (PAW, Γ point, dipole correction) then relaxed it for up to 12 steps, towards 0.12 eV/Å. Atoms tagged 0 stayed where the potentials put them, and those tagged 2 moved as one body. The undoped stacks' and crystalline oxides' values were calculated beforehand in the DFT code, with the same PAW files. A threshold shift is the vacuum step of a blank, which is the same stack with a layer of HfO₂, less this stack's.", "check_against_measurements": "This method missed its check: for six elements, differences between mean shifts were 0.32 V off, where 0.25 was allowed and predicting no change gives 0.44. That supports a large change's direction, and not its size. The other quantities are unchecked. Measured with Ti alone, in other stacks: about +0.25 V for 1 nm of its oxide (Maeng et al., Applied Physics Letters 96, 082905, 2010). No measured shift was compared for V.", "limits": "There is no silicon channel, gate metal or fixed charge, and the layer was put at the interface by hand. The potentials have no explicit long-range electrostatics. PET-MAD's energies favour large dipoles more than r²SCAN's do, so it probably exaggerates differences between layers. The slab's free faces can set its gap. The melt's height is fixed by an assumed volume for each oxide, which the added thickness mostly repeats.", "note": "This is one small glass. Its step scatters from glass to glass by 0.6 to 1.2 V, depending on the layer, so only the mean of many is a prediction. A state's shares are as the DFT code divides it among the atoms, and another division would give other shares.", "zero_of_the_shifts": "The blank only adds HfO₂ to HfO₂, which should shift nothing, yet its vacuum step lies 0.26 ± 0.05 V from that of the stack with no layer, for an unknown cause. So the zero of these shifts is unsure by about that much, and those from the blank were mostly more negative than the measured ones. This layer's mean shift is negative from the blank and positive from the stack with no layer, so the calculation doesn't show which way it moves a threshold.", "threshold_shift_of_all_cells_V": {"mean": -0.18, "standard_error": 0.066, "cells": 126, "mean_from_the_stack_with_no_layer": 0.095}, "left_out_of_the_mean_because": "the gap was under 0.2 eV", "r2SCAN": {"vacuum_step_hafnia_less_silica_eV": -3.276, "slab_gap_eV": 0.024, "highest_filled_state_shares": {"Si": 0.05, "O": 0.95, "Hf": 0.0, "Ti": 0.0, "V": 0.0}, "lowest_empty_state_shares": {"Si": 0.0, "O": 0.21, "Hf": 0.03, "Ti": 0.01, "V": 0.76}, "threshold_shift_V": 2.655, "largest_force_left_eV_per_angstrom": 0.101, "dopants": {"Ti": {"effective_coordination_number": 4.42, "oxygen_bond_angstrom": 1.877, "share_of_its_oxygens_on_Si": 0.23, "share_of_its_oxygens_on_Hf": 0.69}, "V": {"effective_coordination_number": 4.21, "oxygen_bond_angstrom": 1.766, "share_of_its_oxygens_on_Si": 0.11, "share_of_its_oxygens_on_Hf": 0.78}}, "Si_O_Si_bridges": 42, "oxygens_on_one_Si": 12, "O_O_bonds": 0}, "structure_from_the_learned_potentials": {"cell_angstrom": [10.5, 10.5, 30.0], "elements": "Si O O Si Si O O O O Si O O O Si O Si O Si O O O O Si O Si Si Si Si O O Si O O O Si Si Si Si O O O O Si O O O Si O O O O O O O O Si O O O O O O O O O Si O Si O Si O Si O O O Hf O O Hf O Hf Hf Hf O O Hf Hf O Hf O O O Hf O Hf O O O O O Hf Hf O O Hf O Hf O O O O O O Hf Hf O O Hf O O O O O Hf O Hf O O O Hf O Hf O O O Hf Hf O O Hf O O O O O O O O O O O Ti O O Ti O O O Ti O V Ti O V O O O Ti Ti", "tags": "0111101011101010110111000111001100110100100001010011111111011110001000012122112121212112222112111121222122111121111221221211222222122112121121211111111111111111111111111", "positions_angstrom": [[6.169, 8.598, 8.841], [2.882, 9.35, 13.088], [9.881, 3.174, 10.063], [9.746, 9.976, 11.272], [7.71, 5.535, 11.954], [3.147, 6.063, 7.082], [3.85, 5.824, 10.658], [7.966, 6.501, 6.338], [5.307, 8.109, 10.134], [5.068, 6.823, 11.084], [7.855, 6.723, 13.058], [3.481, 0.656, 8.502], [7.35, 3.963, 12.319], [1.668, 5.991, 7.772], [4.617, 7.399, 12.56], [1.436, 3.488, 6.473], [9.956, 8.931, 14.874], [1.992, 0.172, 12.829], [7.749, 8.847, 9.032], [1.324, 4.384, 14.694], [5.041, 1.143, 10.53], [2.049, 7.119, 11.992], [9.06, 3.06, 6.818], [9.16, 4.525, 7.463], [2.323, 1.757, 8.689], [10.281, 4.223, 11.205], [6.095, 3.186, 12.972], [2.24, 6.096, 10.728], [2.502, 4.258, 5.46], [5.231, 5.897, 5.682], [9.299, 8.38, 8.904], [9.164, 5.394, 11.255], [0.892, 1.212, 9.211], [1.892, 6.64, 9.252], [3.102, 7.746, 13.071], [10.366, 3.789, 14.226], [6.396, 6.218, 6.826], [2.241, 4.186, 15.993], [6.425, 4.864, 7.763], [9.197, 1.808, 7.852], [6.446, 5.991, 11.054], [5.918, 7.503, 7.681], [6.14, 3.351, 7.186], [2.119, 2.193, 7.137], [5.834, 2.175, 8.256], [3.006, 2.709, 9.894], [3.899, 4.96, 6.109], [2.893, 7.182, 14.59], [10.445, 3.09, 5.878], [4.702, 3.563, 6.437], [7.903, 2.944, 18.754], [2.885, 1.298, 12.109], [1.268, 4.835, 11.014], [10.328, 3.465, 12.667], [6.004, 4.191, 16.986], [3.895, 2.116, 11.15], [4.742, 3.177, 12.06], [9.157, 0.686, 10.36], [7.493, 2.953, 6.303], [5.852, 4.138, 14.278], [9.988, 8.653, 10.382], [10.039, 9.177, 7.754], [1.687, 0.768, 14.334], [9.209, 6.753, 8.67], [0.376, 6.528, 6.851], [5.028, 0.92, 8.92], [8.64, 9.637, 12.406], [9.854, 1.72, 9.334], [5.696, 10.062, 8.42], [9.309, 6.097, 7.221], [1.32, 4.409, 7.832], [5.157, 3.77, 15.658], [7.301, 10.157, 22.723], [7.388, 0.212, 19.303], [2.047, 2.422, 24.488], [5.552, 3.793, 23.013], [10.392, 6.858, 16.457], [0.265, 8.609, 18.904], [3.803, 6.376, 24.116], [2.05, 8.755, 20.762], [2.051, 3.792, 23.015], [3.244, 7.047, 16.497], [9.05, 9.043, 23.016], [5.559, 1.868, 18.727], [5.554, 5.231, 24.539], [7.234, 1.942, 20.471], [0.274, 7.29, 20.423], [7.3, 7.631, 22.531], [0.303, 6.378, 24.116], [0.298, 7.63, 22.531], [9.051, 7.673, 24.489], [8.913, 6.286, 20.586], [9.298, 10.096, 19.323], [5.553, 10.481, 24.538], [2.028, 9.769, 18.758], [2.066, 2.701, 16.594], [8.952, 8.752, 20.785], [6.962, 5.503, 19.168], [2.048, 7.671, 24.491], [9.313, 4.98, 14.585], [2.05, 9.042, 23.017], [7.303, 6.378, 24.115], [3.796, 7.63, 22.532], [9.067, 3.542, 20.944], [0.301, 1.129, 24.113], [0.301, 10.156, 22.725], [1.86, 4.605, 19.197], [2.152, 6.151, 20.502], [3.383, 0.701, 19.281], [0.218, 5.829, 19.022], [0.297, 2.38, 22.529], [4.248, 6.249, 18.695], [10.12, 2.472, 15.159], [9.029, 4.689, 19.256], [7.167, 7.343, 20.409], [9.051, 10.481, 24.539], [3.795, 2.38, 22.53], [4.015, 2.262, 20.379], [0.303, 4.907, 22.726], [2.052, 10.48, 24.54], [2.019, 3.174, 20.806], [5.548, 2.423, 24.484], [2.082, 5.3, 17.184], [3.756, 7.517, 20.416], [2.054, 5.23, 24.54], [3.802, 1.129, 24.114], [9.048, 2.423, 24.485], [3.802, 4.906, 22.725], [5.549, 7.672, 24.487], [9.052, 3.794, 23.013], [5.527, 8.745, 20.856], [7.302, 1.129, 24.112], [3.8, 10.156, 22.726], [0.663, 0.637, 19.658], [5.492, 0.919, 20.939], [5.551, 9.044, 23.014], [5.402, 10.176, 19.17], [7.297, 2.382, 22.528], [5.672, 3.592, 20.795], [8.255, 8.467, 13.88], [9.052, 5.231, 24.539], [9.102, 1.105, 20.783], [7.302, 4.908, 22.723], [8.878, 9.351, 17.378], [0.764, 0.113, 17.056], [5.082, 2.145, 15.893], [5.736, 10.171, 17.062], [3.838, 8.772, 18.844], [0.63, 10.394, 12.034], [5.364, 6.177, 20.887], [6.4, 1.678, 13.563], [6.327, 0.814, 15.186], [6.723, 8.242, 18.642], [3.763, 4.58, 15.604], [6.668, 2.518, 17.474], [6.847, 9.498, 14.886], [0.221, 3.338, 19.028], [2.014, 8.469, 17.036], [0.134, 2.203, 20.543], [3.844, 3.903, 19.129], [9.033, 5.994, 15.994], [0.974, 1.432, 15.801], [7.826, 7.216, 15.793], [5.301, 5.099, 19.49], [8.725, 4.935, 17.229], [5.133, 7.563, 16.396], [7.584, 1.544, 16.183], [10.422, 8.813, 16.586], [6.566, 8.549, 16.77]]}, "structure_after_r2SCAN": {"cell_angstrom": [10.5, 10.5, 30.0], "elements": "Si O O Si Si O O O O Si O O O Si O Si O Si O O O O Si O Si Si Si Si O O Si O O O Si Si Si Si O O O O Si O O O Si O O O O O O O O Si O O O O O O O O O Si O Si O Si O Si O O O Hf O O Hf O Hf Hf Hf O O Hf Hf O Hf O O O Hf O Hf O O O O O Hf Hf O O Hf O Hf O O O O O O Hf Hf O O Hf O O O O O Hf O Hf O O O Hf O Hf O O O Hf Hf O O Hf O O O O O O O O O O O Ti O O Ti O O O Ti O V Ti O V O O O Ti Ti", "tags": "0111101011101010110111000111001100110100100001010011111111011110001000012122112121212112222112111121222122111121111221221211222222122112121121211111111111111111111111111", "positions_angstrom": [[6.169, 8.598, 8.841], [2.86, 9.356, 13.03], [9.856, 3.195, 10.002], [9.682, 9.984, 11.295], [7.646, 5.546, 11.937], [3.147, 6.063, 7.082], [3.811, 5.81, 10.67], [7.966, 6.501, 6.338], [5.29, 8.116, 10.136], [5.017, 6.828, 11.074], [7.808, 6.751, 13.018], [3.481, 0.656, 8.502], [7.239, 4.015, 12.395], [1.668, 5.991, 7.772], [4.569, 7.391, 12.564], [1.436, 3.488, 6.473], [9.666, 8.93, 14.837], [1.949, 0.169, 12.821], [7.749, 8.847, 9.032], [0.961, 4.356, 14.663], [5.007, 1.164, 10.534], [2.007, 7.123, 11.969], [9.06, 3.06, 6.818], [9.16, 4.525, 7.463], [2.323, 1.757, 8.689], [10.221, 4.222, 11.166], [5.957, 3.259, 13.001], [2.2, 6.084, 10.726], [2.502, 4.258, 5.46], [5.231, 5.897, 5.682], [9.298, 8.371, 8.944], [9.088, 5.375, 11.236], [0.892, 1.212, 9.211], [1.892, 6.64, 9.252], [3.043, 7.746, 13.057], [10.064, 3.685, 14.148], [6.396, 6.218, 6.826], [1.876, 4.146, 15.951], [6.425, 4.864, 7.763], [9.197, 1.808, 7.852], [6.392, 5.991, 11.031], [5.918, 7.503, 7.681], [6.14, 3.351, 7.186], [2.119, 2.193, 7.137], [5.834, 2.175, 8.256], [2.975, 2.725, 9.888], [3.899, 4.96, 6.109], [2.74, 7.212, 14.568], [10.445, 3.09, 5.878], [4.702, 3.563, 6.437], [7.416, 2.927, 18.71], [2.832, 1.313, 12.114], [1.21, 4.838, 11.029], [10.177, 3.403, 12.587], [5.492, 4.156, 17.038], [3.844, 2.126, 11.143], [4.639, 3.222, 12.054], [9.147, 0.698, 10.36], [7.493, 2.953, 6.303], [5.621, 4.187, 14.313], [9.915, 8.628, 10.457], [10.107, 9.185, 7.858], [1.642, 0.712, 14.349], [9.209, 6.753, 8.67], [0.376, 6.528, 6.851], [5.028, 0.92, 8.92], [8.519, 9.704, 12.395], [9.854, 1.72, 9.334], [5.696, 10.062, 8.42], [9.309, 6.097, 7.221], [1.32, 4.409, 7.832], [4.793, 3.774, 15.608], [6.796, 10.106, 22.636], [6.904, 0.206, 19.227], [1.542, 2.371, 24.401], [5.046, 3.742, 22.926], [9.961, 6.769, 16.331], [-0.222, 8.567, 18.814], [3.298, 6.326, 24.029], [1.564, 8.716, 20.676], [1.546, 3.741, 22.928], [2.929, 7.028, 16.507], [8.545, 8.993, 22.929], [5.058, 1.836, 18.665], [5.049, 5.181, 24.452], [6.73, 1.914, 20.399], [-0.214, 7.253, 20.331], [6.794, 7.581, 22.444], [-0.202, 6.328, 24.029], [-0.207, 7.58, 22.444], [8.546, 7.622, 24.402], [8.441, 6.257, 20.515], [8.8, 10.052, 19.252], [5.048, 10.431, 24.451], [1.558, 9.731, 18.69], [1.707, 2.662, 16.558], [8.488, 8.725, 20.724], [6.508, 5.483, 19.11], [1.543, 7.621, 24.404], [8.929, 4.784, 14.535], [1.545, 8.992, 22.93], [6.798, 6.327, 24.028], [3.291, 7.58, 22.445], [8.589, 3.522, 20.864], [-0.204, 1.078, 24.026], [-0.204, 10.105, 22.638], [1.365, 4.581, 19.105], [1.654, 6.12, 20.418], [2.9, 0.665, 19.2], [-0.273, 5.801, 18.921], [-0.208, 2.329, 22.442], [3.735, 6.244, 18.566], [9.866, 2.3, 14.99], [8.534, 4.677, 19.164], [6.664, 7.269, 20.329], [8.546, 10.431, 24.452], [3.289, 2.329, 22.443], [3.517, 2.225, 20.292], [-0.202, 4.857, 22.639], [1.547, 10.43, 24.453], [1.51, 3.135, 20.723], [5.043, 2.372, 24.397], [1.677, 5.259, 17.122], [3.282, 7.461, 20.308], [1.549, 5.179, 24.454], [3.296, 1.078, 24.027], [8.543, 2.372, 24.398], [3.296, 4.856, 22.638], [5.044, 7.622, 24.4], [8.546, 3.743, 22.926], [5.033, 8.703, 20.773], [6.797, 1.079, 24.025], [3.295, 10.105, 22.639], [0.159, 0.597, 19.563], [4.992, 0.875, 20.862], [5.045, 8.993, 22.928], [4.932, 10.147, 19.086], [6.791, 2.332, 22.442], [5.187, 3.537, 20.719], [7.99, 8.532, 13.811], [8.547, 5.181, 24.452], [8.609, 1.079, 20.697], [6.797, 4.858, 22.636], [8.437, 9.319, 17.285], [0.397, 0.039, 16.982], [4.742, 2.142, 15.771], [5.362, 10.17, 16.994], [3.383, 8.745, 18.749], [0.559, 10.394, 12.075], [4.853, 6.132, 20.777], [6.262, 1.745, 13.563], [6.047, 0.821, 15.123], [6.335, 8.225, 18.593], [3.386, 4.546, 15.517], [6.2, 2.466, 17.437], [6.553, 9.527, 14.824], [-0.277, 3.305, 18.931], [1.568, 8.362, 17.004], [-0.367, 2.177, 20.44], [3.341, 3.871, 19.064], [8.598, 5.922, 15.851], [0.715, 1.333, 15.723], [7.446, 7.198, 15.67], [4.823, 5.034, 19.345], [8.227, 4.937, 17.136], [4.815, 7.573, 16.395], [7.242, 1.536, 16.206], [10.034, 8.731, 16.554], [6.248, 8.568, 16.712]]}, "run_times": ["melt and quench of 2 cells with the learned potential PET-MAD, 64 runs (169 atoms): 1,965 to 6,290 s each on 4 vCPUs (AMD EPYC, Intel Xeon).", "r²SCAN relaxation, 128 runs (169 atoms): 113 to 1,026 s each on 16 vCPUs (AMD EPYC, Intel Xeon).", "HSE06 single point, 4 runs (169 atoms): 698 to 1,092 s each on 16 vCPUs (AMD EPYC, Intel Xeon)."]}